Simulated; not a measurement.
{"formula": "TaMnPt2", "space_group": "P4/mmm", "property": "Bader charges", "method": {"name": "r²SCAN, with Bader's analysis of the density", "program": "our DFT code", "known_error": "In our tests on over 100 crystals, our DFT code's and VASP's mean charges of an element differed by 0.01 e in the median, and by about 0.3 e at most, in perchlorates, where our DFT code's match a calculation with all the electrons."}, "notes": ["A Bader charge is not an oxidation state: in a salt it's usually smaller, and in an alloy it also counts how the atoms share the space.", "Our own script averages the atoms' charges, and gives any maximum of the density on a bond between two like atoms of a non-metal or metalloid to those atoms.", "Electrons between the atoms, as in an electride, count as an atom's unless the density has a maximum there.", "The values leave out spin–orbit coupling.", "The remaining notes are on the crystal's structure and ground state.", "The magnetic orders were compared without spin–orbit coupling, which is strong on Ta, and can change which is lowest.", "r²SCAN can give a metal moments that are too large, or that the real one lacks, and can choose the wrong order."], "caution": "The crystal's structure or ground state is in some doubt; see the notes after the results.", "structure": {"cell": {"a": 3.895, "c": 3.969}, "sites": [["Ta", "1a", 0, 0, 0], ["Mn", "1c", 0.5, 0.5, 0], ["Pt", "2e", 0, 0.5, 0.5]], "relaxed_in": "r²SCAN", "starting_structure": "a calculated one from the Alexandria database"}, "values": {"mean_charges_e": {"Ta": 1.42, "Mn": 0.6, "Pt": -1.01}, "mean_basin_volumes_Å3": {"Ta": 13.0, "Mn": 10.7, "Pt": 18.3}}, "ground_state": {"method": "r²SCAN", "program": "our DFT code", "energy_above_hull_meV_per_atom": 103, "magnetic_order": "ferrimagnetic"}, "notes_on_the_results": {"notes": ["The remaining notes are on the crystal's structure and ground state.", "Another structure of this formula, one from Alexandria in space group I4/mmm, lies 66 meV per atom below the crystal."]}, "run_times": {"this_property": ["Our DFT code, r²SCAN single point with Bader charges (4 atoms, 3,528 k-points, spin-polarised): 2.3 min on 4 vCPUs (Intel Xeon)."]}}